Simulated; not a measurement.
{"formula": "AsSe2", "space_group": "C2/m", "property": "electric field gradients and quadrupole couplings", "method": {"name": "r²SCAN+rVV10", "program": "dft", "known_error": "In our tests on 74 crystals, 83 quadrupole couplings of various elements lay typically 10% from the measured ones, and within 25% four times in five, though small ones can be far off."}, "notes": ["The gradients are for atoms at rest. Vzz is the tensor's principal value of largest size. A coupling is the size of eQVzz/h, for the isotope's tabulated quadrupole moment Q (Stone, IAEA, INDC(NDS)-0833, 2021). A site's number counts its element's sites in the structure's order."], "caution": "The crystal's structure or ground state is in some doubt; see the notes after the results.", "values": {"sites": {"As1": {"Vzz_1e21_V_per_m2": -14.0, "asymmetry": 0.11, "Vzz_axis": "towards a neighbouring Se", "isotope": "75As", "quadrupole_coupling_size_MHz": 105, "highest_NQR_line_MHz": 52.6}, "As2": {"Vzz_1e21_V_per_m2": -13.0, "asymmetry": 0.13, "Vzz_axis": "along c (towards a neighbouring Se)", "isotope": "75As", "quadrupole_coupling_size_MHz": 98.0, "highest_NQR_line_MHz": 49.1}, "Se1": {"Vzz_1e21_V_per_m2": 25.3, "asymmetry": 0.07}, "Se2": {"Vzz_1e21_V_per_m2": 28.1, "asymmetry": 0.01}, "Se3": {"Vzz_1e21_V_per_m2": 38.2, "asymmetry": 0.17}, "Se4": {"Vzz_1e21_V_per_m2": 39.2, "asymmetry": 0.04}}}, "structure": {"cell": {"a": 15.691, "b": 3.849, "c": 12.05, "beta": 124.97}, "sites": [["As", "4i", 0.1293, 0, 0.4377], ["As", "4i", 0.1836, 0, 0.0597], ["Se", "4i", 0.1675, 0, 0.8498], ["Se", "4i", 0.2973, 0, 0.6496], ["Se", "4i", 0.4084, 0, 0.4375], ["Se", "4i", 0.467, 0, 0.0671]], "relaxed_in": "r²SCAN+rVV10", "starting_structure": "a guess, made by putting other elements into another crystal's structure, and relaxing or resizing it with learned potentials"}, "ground_state": {"method": "r²SCAN+rVV10", "program": "dft", "energy_above_hull_meV_per_atom": 37, "magnetic_order": "none"}, "notes_on_the_results": {"notes": ["By Löwdin's projections, As1's p orbital along the axis of Vzz holds 1.00 electrons, and the two across it 0.89 each on average; As2's p orbital along the axis of Vzz holds 0.99 electrons, and the two across it 0.89 each on average. These counts move charge from anions to cations, so they compare only between sites with like neighbours, and to about 0.03 electron. In our tests an imbalance of under 0.2 electron followed the gradient poorly.", "The remaining notes are on the crystal's structure and ground state.", "Another structure of this formula, one from Alexandria in space group C2, lies 22 meV per atom below the crystal.", "At its size, the gap in r²SCAN+rVV10 is typically 20 to 40% too narrow, by our tests, and can be under half the real one."]}, "run_times": {"this_property": ["r²SCAN+rVV10 single point with electric field gradients (12 atoms, 120 k-points): 8 s on 16 vCPUs (AMD EPYC).", "r²SCAN+rVV10 single point (12 atoms, 120 k-points): 16 s on 16 vCPUs (AMD EPYC).", "Together these used 6.4 vCPU-minutes."]}}